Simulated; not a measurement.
{"material": "amorphous SiO₂/largely crystalline HfO₂ with an oxide layer of 50% Al and 50% Sc", "family": "dipole layers between amorphous silica and largely crystalline hafnia", "design": {"dopant": "Sc", "codopant": "Al", "share": 50}, "added_cations_1e14_per_cm2": {"Al": 3.63, "Sc": 3.63}, "method": "Learned potentials made this structure. NEP89 quenched the two films, and PET-MAD relaxed them, and then, with every mass set to 25 u, melted the middle of the stack at 5000 K, held it at 3200 K for 4.5 ps, cooled it to 1400 K in 9 ps and then to 100 K, and relaxed it. r²SCAN at 500 eV (PAW, Γ point, dipole correction) then relaxed it for up to 12 steps, towards 0.12 eV/Å. Atoms tagged 0 stayed where the potentials put them, and those tagged 2 moved as one body. The undoped stacks' and crystalline oxides' values were calculated beforehand in the DFT code, with the same PAW files. A threshold shift is the vacuum step of a blank, which is the same stack with a layer of HfO₂, less this stack's.", "check_against_measurements": "This method missed its check: for six elements, differences between mean shifts were 0.32 V off, where 0.25 was allowed and predicting no change gives 0.44. That supports a large change's direction, and not its size. The other quantities are unchecked. Measured with Al alone, in other stacks: +40 mV for each 10¹⁴/cm² (Suarez-Segovia et al., IEEE Electron Device Letters), and +0.12 V for 0.56 nm of its oxide (Zheng et al., IEEE Transactions on Electron Devices, 2022). Measured with Sc alone, in other stacks: −0.05 V for a whole film of its oxide, with fixed charge taken out (Adachi et al., ECS Transactions 11(4), 157, 2007).", "limits": "There is no silicon channel, gate metal or fixed charge, and the layer was put at the interface by hand. The potentials have no explicit long-range electrostatics. PET-MAD's energies favour large dipoles more than r²SCAN's do, so it probably exaggerates differences between layers. The slab's free faces can set its gap. The melt's height is fixed by an assumed volume for each oxide, which the added thickness mostly repeats.", "note": "This is one small glass. Its step scatters from glass to glass by 0.6 to 1.2 V, depending on the layer, so only the mean of many is a prediction. A state's shares are as the DFT code divides it among the atoms, and another division would give other shares.", "zero_of_the_shifts": "The blank only adds HfO₂ to HfO₂, which should shift nothing, yet its vacuum step lies 0.26 ± 0.05 V from that of the stack with no layer, for an unknown cause. So the zero of these shifts is unsure by about that much, and those from the blank were mostly more negative than the measured ones. This layer's mean shift is negative from the blank and positive from the stack with no layer, so the calculation doesn't show which way it moves a threshold.", "threshold_shift_of_all_cells_V": {"mean": -0.108, "standard_error": 0.071, "cells": 127, "mean_from_the_stack_with_no_layer": 0.156}, "r2SCAN": {"vacuum_step_hafnia_less_silica_eV": -0.683, "slab_gap_eV": 3.704, "highest_filled_state_shares": {"Si": 0.0, "O": 0.95, "Hf": 0.05, "Al": 0.0, "Sc": 0.0}, "lowest_empty_state_shares": {"Si": 0.01, "O": 0.22, "Hf": 0.02, "Al": 0.01, "Sc": 0.74}, "threshold_shift_V": -1.249, "largest_force_left_eV_per_angstrom": 0.096, "dopants": {"Al": {"effective_coordination_number": 4.31, "oxygen_bond_angstrom": 1.807, "share_of_its_oxygens_on_Si": 0.21, "share_of_its_oxygens_on_Hf": 0.64}, "Sc": {"effective_coordination_number": 4.24, "oxygen_bond_angstrom": 2.057, "share_of_its_oxygens_on_Si": 0.47, "share_of_its_oxygens_on_Hf": 0.59}}, "Si_O_Si_bridges": 42, "oxygens_on_one_Si": 12, "O_O_bonds": 0}, "structure_from_the_learned_potentials": {"cell_angstrom": [10.5, 10.5, 28.0], "elements": "Si O O O O Si Si O O O Si O Si O O Si Si O Si Si O O O O O O O Si O O Si O O O O O O O Si O Si Si O O Si O Si O O O O Si O O O O Si O O O Si O O Si O O Si O O Si Si Si O Hf Hf O O O O O O O O Hf O Hf O O O O O Hf O Hf O Hf O O O O O Hf Hf O O Hf Hf O O O O O Hf Hf O O O O Hf Hf O O O O Hf Hf O O O O Hf Hf O O Hf Hf O Hf Hf O O O Hf O Al O O O O O Sc Al O O Sc Sc Al Sc O O O O O Al", "tags": "00000101101101110010101010110010110000110110010101101101111000011010010022122212111111222121212112212111221211122211112212211211122222211221221111111111111111111111", "positions_angstrom": [[2.89, 8.423, 5.576], [7.888, 6.806, 5.924], [8.286, 2.009, 6.902], [9.665, 8.575, 5.428], [4.387, 8.602, 5.001], [9.144, 0.764, 12.622], [6.776, 9.222, 8.458], [4.147, 3.412, 9.618], [0.565, 4.76, 12.294], [8.072, 8.752, 7.594], [3.272, 8.797, 15.489], [10.399, 6.037, 10.171], [1.938, 3.24, 6.643], [7.594, 9.953, 9.693], [7.416, 5.747, 13.166], [9.218, 5.084, 9.61], [1.843, 8.073, 8.117], [3.144, 2.26, 6.163], [7.336, 6.204, 11.638], [1.388, 6.0, 6.118], [6.078, 2.103, 10.471], [4.971, 0.527, 5.411], [1.09, 2.532, 13.601], [1.742, 9.541, 5.219], [7.67, 10.379, 15.532], [8.966, 5.626, 8.112], [7.934, 5.089, 10.6], [1.137, 4.18, 13.684], [0.643, 9.047, 7.576], [0.4, 2.81, 6.339], [10.462, 2.117, 9.861], [2.182, 4.626, 5.88], [3.858, 8.37, 11.388], [10.073, 0.492, 13.945], [7.006, 9.18, 5.166], [5.868, 2.868, 5.855], [1.496, 6.551, 7.649], [10.315, 5.756, 5.82], [2.265, 8.486, 11.226], [5.816, 8.219, 9.391], [8.16, 8.385, 5.999], [7.736, 9.135, 11.129], [7.709, 1.464, 13.008], [10.125, 0.452, 5.948], [8.85, 5.644, 6.489], [1.611, 2.374, 10.372], [0.329, 9.528, 6.038], [2.011, 8.269, 9.653], [4.987, 1.571, 7.914], [9.761, 3.534, 9.59], [1.584, 7.17, 11.9], [9.874, 1.693, 6.92], [9.999, 1.469, 11.318], [6.233, 9.173, 11.778], [2.157, 7.042, 5.141], [5.751, 6.533, 11.351], [5.346, 8.052, 10.943], [2.316, 5.014, 10.431], [6.162, 3.342, 14.023], [5.635, 9.435, 7.331], [4.702, 1.822, 6.322], [6.578, 3.609, 8.217], [3.113, 8.473, 7.193], [1.104, 5.799, 11.204], [8.853, 9.804, 12.033], [1.97, 3.516, 8.228], [2.57, 3.624, 9.685], [10.328, 1.296, 8.405], [8.047, 4.34, 6.025], [5.505, 2.656, 9.072], [7.188, 3.207, 6.747], [5.518, 9.542, 5.717], [3.572, 2.218, 21.172], [0.071, 0.748, 22.565], [1.822, 7.44, 17.649], [7.067, 2.217, 21.176], [5.316, 4.705, 22.942], [5.322, 7.146, 22.992], [9.158, 5.781, 17.904], [5.323, 9.954, 22.938], [1.912, 3.5, 19.402], [9.417, 7.629, 14.974], [5.176, 8.761, 19.405], [3.591, 10.037, 18.835], [2.501, 1.797, 15.825], [0.284, 4.658, 18.732], [0.068, 4.746, 20.984], [0.066, 7.469, 21.179], [0.077, 9.997, 20.98], [0.56, 3.136, 17.285], [1.824, 9.952, 22.936], [6.149, 1.78, 18.552], [3.569, 4.746, 20.986], [3.95, 5.171, 18.895], [0.069, 2.22, 21.178], [7.074, 9.303, 18.805], [4.884, 8.491, 15.524], [3.57, 7.467, 21.182], [8.817, 4.705, 22.94], [8.854, 3.655, 19.243], [7.074, 7.465, 21.173], [2.44, 2.366, 17.813], [9.629, 5.948, 15.866], [1.803, 8.761, 19.299], [1.824, 1.893, 22.988], [3.572, 0.747, 22.563], [7.156, 1.894, 15.179], [8.816, 7.15, 22.999], [4.106, 1.475, 18.648], [2.966, 9.276, 17.047], [0.138, 8.532, 17.236], [3.576, 9.992, 20.981], [7.07, 5.999, 22.569], [8.818, 3.335, 21.467], [5.946, 5.881, 18.221], [5.253, 5.84, 15.398], [3.825, 6.757, 17.505], [7.775, 0.661, 18.701], [7.068, 0.75, 22.567], [8.819, 8.585, 21.464], [1.735, 0.688, 18.732], [1.817, 4.702, 22.94], [8.824, 9.958, 22.932], [0.945, 5.771, 16.875], [0.234, 2.047, 15.57], [1.819, 8.583, 21.464], [2.61, 4.659, 14.062], [8.938, 8.8, 19.336], [0.021, 4.478, 14.8], [5.317, 1.898, 22.994], [5.319, 3.337, 21.467], [5.322, 8.583, 21.465], [1.813, 7.144, 22.994], [7.07, 9.995, 20.984], [0.065, 5.998, 22.57], [7.495, 4.626, 18.04], [3.499, 4.115, 17.281], [1.82, 3.335, 21.464], [3.567, 5.997, 22.572], [1.948, 6.007, 19.114], [8.818, 1.898, 22.994], [7.071, 4.743, 20.985], [0.09, 9.957, 18.655], [10.315, 0.471, 16.773], [3.637, 1.043, 14.666], [6.812, 8.261, 17.039], [2.884, 9.957, 14.463], [5.326, 0.764, 15.09], [7.735, 5.095, 15.939], [1.727, 9.905, 11.699], [5.769, 2.066, 12.408], [5.52, 7.014, 16.798], [3.774, 1.604, 12.925], [5.603, 10.458, 17.617], [3.252, 5.486, 15.683], [9.541, 9.493, 15.51], [6.593, 5.033, 14.543], [1.884, 1.234, 12.238], [6.708, 2.847, 17.011], [8.903, 2.581, 15.415], [5.466, 3.577, 19.335], [8.138, 7.56, 11.142], [2.432, 7.418, 15.428], [6.068, 9.743, 16.021]]}, "structure_after_r2SCAN": {"cell_angstrom": [10.5, 10.5, 28.0], "elements": "Si O O O O Si Si O O O Si O Si O O Si Si O Si Si O O O O O O O Si O O Si O O O O O O O Si O Si Si O O Si O Si O O O O Si O O O O Si O O O Si O O Si O O Si O O Si Si Si O Hf Hf O O O O O O O O Hf O Hf O O O O O Hf O Hf O Hf O O O O O Hf Hf O O Hf Hf O O O O O Hf Hf O O O O Hf Hf O O O O Hf Hf O O O O Hf Hf O O Hf Hf O Hf Hf O O O Hf O Al O O O O O Sc Al O O Sc Sc Al Sc O O O O O Al", "tags": "00000101101101110010101010110010110000110110010101101101111000011010010022122212111111222121212112212111221211122211112212211211122222211221221111111111111111111111", "positions_angstrom": [[2.89, 8.423, 5.576], [7.888, 6.806, 5.924], [8.286, 2.009, 6.902], [9.665, 8.575, 5.428], [4.387, 8.602, 5.001], [9.35, 0.816, 12.489], [6.776, 9.222, 8.458], [4.22, 3.453, 9.584], [0.652, 4.794, 12.141], [8.072, 8.752, 7.594], [3.653, 8.994, 15.168], [10.49, 6.119, 10.07], [1.938, 3.24, 6.643], [7.585, 10.033, 9.641], [7.814, 5.945, 13.09], [9.326, 5.111, 9.58], [1.843, 8.073, 8.117], [3.144, 2.26, 6.163], [7.532, 6.298, 11.564], [1.388, 6.0, 6.118], [6.146, 2.058, 10.419], [4.971, 0.527, 5.411], [1.383, 2.695, 13.461], [1.742, 9.541, 5.219], [8.072, 10.553, 15.234], [8.966, 5.626, 8.112], [8.058, 5.114, 10.575], [1.407, 4.331, 13.488], [0.643, 9.047, 7.576], [0.4, 2.81, 6.339], [10.592, 2.166, 9.8], [2.182, 4.626, 5.88], [3.96, 8.337, 11.434], [10.446, 0.577, 13.68], [7.006, 9.18, 5.166], [5.868, 2.868, 5.855], [1.496, 6.551, 7.649], [10.315, 5.756, 5.82], [2.379, 8.497, 11.198], [5.847, 8.224, 9.407], [8.16, 8.385, 5.999], [7.83, 9.209, 11.055], [7.965, 1.578, 12.864], [10.125, 0.452, 5.948], [8.85, 5.644, 6.489], [1.727, 2.411, 10.345], [0.329, 9.528, 6.038], [2.143, 8.24, 9.629], [4.987, 1.571, 7.914], [9.9, 3.585, 9.535], [1.643, 7.21, 11.858], [9.874, 1.693, 6.92], [10.139, 1.502, 11.205], [6.36, 9.188, 11.777], [2.157, 7.042, 5.141], [5.918, 6.557, 11.403], [5.454, 8.056, 10.983], [2.417, 5.096, 10.325], [6.491, 3.516, 13.882], [5.635, 9.435, 7.331], [4.702, 1.822, 6.322], [6.578, 3.609, 8.217], [3.113, 8.473, 7.193], [1.197, 5.868, 11.093], [8.967, 9.855, 11.948], [1.97, 3.516, 8.228], [2.649, 3.663, 9.655], [10.328, 1.296, 8.405], [8.047, 4.34, 6.025], [5.539, 2.642, 9.062], [7.188, 3.207, 6.747], [5.518, 9.542, 5.717], [4.06, 2.49, 20.839], [0.559, 1.02, 22.232], [2.237, 7.677, 17.354], [7.555, 2.49, 20.844], [5.804, 4.977, 22.609], [5.81, 7.418, 22.66], [9.552, 6.027, 17.709], [5.811, 10.227, 22.605], [2.45, 3.811, 19.073], [9.807, 7.814, 14.723], [5.653, 9.052, 19.066], [4.033, 10.271, 18.508], [2.888, 1.986, 15.58], [0.714, 4.914, 18.449], [0.556, 5.018, 20.652], [0.554, 7.741, 20.847], [0.565, 10.269, 20.648], [0.986, 3.346, 17.068], [2.312, 10.224, 22.603], [6.625, 1.976, 18.317], [4.057, 5.018, 20.653], [4.334, 5.41, 18.57], [0.557, 2.492, 20.846], [7.548, 9.512, 18.438], [5.263, 8.692, 15.17], [4.058, 7.739, 20.849], [9.305, 4.977, 22.607], [9.326, 3.859, 18.964], [7.562, 7.737, 20.84], [2.912, 2.605, 17.53], [9.978, 6.165, 15.662], [2.279, 9.019, 18.98], [2.312, 2.166, 22.655], [4.06, 1.02, 22.23], [7.522, 2.072, 15.002], [9.304, 7.422, 22.667], [4.574, 1.707, 18.337], [3.4, 9.504, 16.72], [0.576, 8.777, 16.938], [4.064, 10.264, 20.648], [7.558, 6.271, 22.236], [9.306, 3.607, 21.134], [6.32, 6.145, 17.956], [5.613, 6.039, 15.132], [4.212, 6.986, 17.185], [8.266, 0.859, 18.352], [7.557, 1.022, 22.234], [9.307, 8.857, 21.132], [2.187, 0.934, 18.413], [2.305, 4.974, 22.608], [9.312, 10.23, 22.6], [1.325, 6.007, 16.628], [0.582, 2.283, 15.407], [2.307, 8.855, 21.131], [2.883, 4.877, 13.732], [9.4, 9.022, 19.007], [0.387, 4.668, 14.676], [5.805, 2.17, 22.662], [5.807, 3.609, 21.134], [5.811, 8.855, 21.133], [2.301, 7.416, 22.661], [7.558, 10.267, 20.651], [0.553, 6.27, 22.237], [7.872, 4.865, 17.89], [3.928, 4.352, 16.932], [2.308, 3.608, 21.132], [4.055, 6.269, 22.239], [2.375, 6.286, 18.837], [9.306, 2.17, 22.661], [7.559, 5.015, 20.652], [0.53, 10.209, 18.358], [10.657, 0.687, 16.534], [3.972, 1.218, 14.422], [7.204, 8.45, 16.689], [3.192, 10.156, 14.167], [5.697, 0.922, 14.658], [8.096, 5.294, 15.789], [1.848, 9.937, 11.572], [5.984, 2.131, 12.368], [5.903, 7.212, 16.498], [3.971, 1.775, 12.71], [6.086, 10.726, 17.231], [3.613, 5.689, 15.349], [9.946, 9.67, 15.25], [6.963, 5.176, 14.397], [2.038, 1.23, 12.219], [7.174, 3.056, 16.801], [9.275, 2.761, 15.041], [5.961, 3.826, 19.011], [8.248, 7.644, 10.947], [2.81, 7.622, 15.117], [6.472, 9.91, 15.662]]}, "run_times": ["melt and quench of 2 cells with the learned potential PET-MAD, 64 runs (164 atoms): 2,060 to 5,225 s each on 4 vCPUs (AMD EPYC, Intel Xeon).", "r²SCAN relaxation, 128 runs (164 atoms): 98 to 963 s each on 16 vCPUs (AMD EPYC, Intel Xeon).", "HSE06 single point, 4 runs (164 atoms): 377 to 1,376 s each on 16 vCPUs (AMD EPYC, Intel Xeon)."]}